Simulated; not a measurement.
{"formula": "Ca3Ti2O7", "space_group": "I4/mmm", "property": "Seebeck coefficient against doping and temperature", "of": {"carriers": "electrons"}, "method": {"name": "Boltzmann equation at a constant relaxation time, on r²SCAN's bands with spin–orbit coupling", "program": "The DFT code and BoltzTraP2 26.3.1", "known_error": "In our only tests with gaps over 1 eV in r²SCAN, on three oxides and TiCoSb, whose gaps reach 2.2 eV, it fell short of all 14 measured coefficients, typically by a third. Our checks add no k-points between the lines that a note describes, so a value can occasionally be off by several times what they show, above all where many bands cross near an edge, as in a supercell."}, "notes": ["Each mass is that of one parabolic band with as many electrons and the same conductivity or Seebeck coefficient.", "While one sign of carrier conducts, the coefficient depends on how the relaxation time changes with energy, and not on its length. The second set of values has scattering in proportion to the density of states, which in doped crystals missed measurements by more, nearly always falling short, and sometimes had the wrong sign.", "The highest power factor is sought among the dopings of 10¹⁷ to 10²¹ per cm³ that give the coefficient the carriers' own sign, and leave the Fermi level within 0.5 eV of the gap.", "Doping only moves the Fermi level in the static crystal's bands, which is crude at 10²¹ per cm³. Phonon drag and polarons are left out, and whether the crystal can be so doped or so heated isn't calculated.", "The remaining notes are on the crystal's structure and ground state.", "The gap in r²SCAN is typically 20 to 30% too narrow, by our tests."], "caution": "Some of these results are doubtful; see the notes after them.", "values": {"net_doping_per_cm3": [1e+18, 1e+19, 1e+20, 1e+21], "seebeck_coefficient_microvolt_per_K": {"300 K": [-519, -322, -141, -27], "600 K": [-604, -407, -215, -55], "900 K": [-650, -452, -256, -81]}, "seebeck_coefficient_with_scattering_by_density_of_states_microvolt_per_K": {"300 K": [-489, -291, -100, -23], "600 K": [-566, -368, -179, -43], "900 K": [-616, -418, -225, -58]}, "seebeck_coefficient_by_axis_microvolt_per_K": {"a": {"300 K": [-519, -322, -141, -27], "600 K": [-605, -407, -215, -55], "900 K": [-650, -452, -256, -80]}, "c": {"300 K": [-427, -231, -71, null], "600 K": [-555, -361, -208, -585], "900 K": [-1045, -851, -690, -479]}}, "conductivity_over_relaxation_time_1e18_per_ohm_m_s": {"300 K": [0.043, 0.43, 4.2, 36], "600 K": [0.041, 0.41, 4.1, 36], "900 K": [0.04, 0.4, 3.9, 35]}, "conductivity_over_relaxation_time_by_axis_1e18_per_ohm_m_s": {"a": {"300 K": [0.065, 0.65, 6.4, 55], "600 K": [0.062, 0.62, 6.1, 54], "900 K": [0.059, 0.59, 5.9, 52]}, "c": {"300 K": [5.4e-05, 0.00049, 0.0025, null], "600 K": [2.6e-05, 0.00025, 0.0019, 0.035], "900 K": [5.2e-05, 0.00052, 0.0056, 0.26]}}, "fermi_level_above_the_conduction_band_bottom_eV": {"300 K": [-0.1, -0.04, 0.05, 0.29], "600 K": [-0.24, -0.12, 0.01, 0.29], "900 K": [-0.41, -0.23, -0.04, 0.28]}, "conductivity_mass_in_electron_masses": {"300 K": [0.65, 0.65, 0.67, 0.78], "600 K": [0.68, 0.68, 0.69, 0.79], "900 K": [0.71, 0.71, 0.72, 0.81]}, "seebeck_mass_in_electron_masses": {"300 K": [1.2, 1.2, 1.2, 0.92], "600 K": [1.2, 1.2, 1.2, 0.92], "900 K": [1.1, 1.1, 1.1, 0.94]}, "highest_power_factor_over_relaxation_time_1e10_W_per_m_K2_s": {"300 K": 8.6, "600 K": 21, "900 K": 32}, "doping_at_that_power_factor_per_cm3": {"300 K": 2e+20, "600 K": 2e+20, "900 K": 3e+20}, "seebeck_coefficient_at_that_power_factor_microvolt_per_K": {"300 K": -116, "600 K": -155, "900 K": -163}, "gap_of_these_bands_eV": 2.3}, "structure": {"cell": {"a": 3.842, "c": 19.48}, "sites": [["Ca", "2a", 0, 0, 0], ["Ca", "4e", 0, 0, 0.1851], ["Ti", "4e", 0, 0, 0.3993], ["O", "2b", 0, 0, 0.5], ["O", "4e", 0, 0, 0.3003], ["O", "8g", 0, 0.5, 0.0987]], "relaxed_in": "r²SCAN", "starting_structure": "a guess, made by putting other elements into another crystal's structure, and relaxing or resizing it with learned potentials"}, "ground_state": {"method": "r²SCAN", "program": "dft", "energy_above_hull_meV_per_atom": 47, "magnetic_order": "none"}, "notes_on_the_results": {"notes": ["The bands have a gap of 2.30 eV, against a gap of 2.30 eV without spin–orbit coupling.", "Within 0.3 eV of their bottom, the conduction bands have minima at Γ (one valley) and at the zone-boundary point k = (0, 0, 1) (one valley, 0.08 eV higher). Here k is in the reciprocal axes of the conventional cell. Valleys with a barrier of under 15 meV between them count as one. Where two bands cross, the interpolation can make the crossing look like a valley.", "The sums count the calculated bands' states within 1.2 eV of the band edges, with BoltzTraP2's limit on the Fermi function's argument (fd._FD_XMAX) set to 60. For the second set, our script finds the mean squared velocity at each energy in bins of 0.005 meV, on up to eight randomly shifted k-meshes.", "BoltzTraP2 interpolated the bands from 495 k-points that symmetry leaves distinct, and misses further points near the edges by about 1 meV. The crystal's lattice planes lie up to 9.7 Å apart, so each k-point near a band edge was put on a line of 16 across the zone, at right angles to those planes. As a check, the sums were repeated with lines of half as many, and with a Fourier series that is smoother from one line to the next, each time with other random shifts. That changes the given tables of Seebeck coefficients and conductivities by 2% or less, with a coefficient's size taken as at least 86 μV/K and at most 500. Any that it changes by over 5%, or doesn't give, is null, as is an axis's coefficient wherever its conductivity is. So is any mass or power factor that rests on one, or itself changes by over 10%, or whose best doping isn't settled.", "The values without an axis are for grains of all orientations side by side. It can conduct under 5% as well along c as it does at best, so the coefficient there is of little use.", "The remaining notes are on the crystal's structure and ground state.", "Another structure of this formula, one from the Materials Project in space group Cmc2_1, lies 36 meV per atom below the crystal."]}, "run_times": {"this_property": ["r²SCAN+SOC single point with band energies, 3 runs (12 atoms, 72 k-points): from 11 s (bands at 35 k-points) to 19 s (bands at 88 k-points) on 16 vCPUs (Intel Xeon), summing to 48 s.", "r²SCAN+SOC single point with band energies, 2 runs (12 atoms, 72 k-points, bands at 179 k-points): 2.0 to 5.1 min each on 4 vCPUs (Intel Xeon).", "BoltzTraP2, band interpolation and Boltzmann transport, 3 runs (12 atoms, 11 bands): from 14 s (267 irreducible k-points) to 23 s (495 irreducible k-points) on 4 vCPUs (AMD EPYC), summing to 60 s.", "BoltzTraP2, band interpolation and search for valleys (12 atoms, 11 bands, 143 irreducible k-points): 3 s on 4 vCPUs (AMD EPYC).", "Together these used 46 vCPU-minutes."]}}